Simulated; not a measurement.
{"property": "core-level binding energies and their shifts (XPS)", "surface": "amorphous HfO₂ with 6.7 F per nm²", "species": "SiCl4 (silicon tetrachloride), adsorbed whole. 1 of its Cl is bonded to 1 Hf of the surface.", "structure_from": "r²SCAN+rVV10 in our DFT code relaxed it, after a search with a learned potential. It's the lowest structure found in which the adsorbate stays whole, but the search also met a lower product of a reaction. In that functional it lies at -0.76 eV from the clean slab and the free adsorbate.", "series": ["Core levels after adsorption of the methylchlorosilanes on amorphous HfO₂ with 6.7 F per nm², changing the number of Cl", "Core levels after adsorption of the compounds SiX4 on amorphous HfO₂ with 6.7 F per nm², changing the ligands", "Core levels after adsorption of the compounds MCl4 on amorphous HfO₂ with 6.7 F per nm², changing the central atom M", "Core levels after adsorption of SiCl4 on amorphous HfO₂, changing how the surface is ended"], "slab": "The slab was cut from a glass that the learned potential PET-MAD-S 1.6 quenched from the melt, and that r²SCAN+rVV10 relaxed to zero stress. Its lower part is held, and carries three split water molecules. That potential placed the water, and annealed the slab, and r²SCAN+rVV10 then chose among several forms. The top's F atoms took the places of the hydroxyls from four split water molecules. Here its cell has 55 O, 28 Hf, 8 F, 6 H, Si and 4 Cl in all, on 1.19 nm², which makes 0.84 of the added species per nm². This is one patch of 1.2 nm² of one glass, whose sites differ from each other and from other patches'. The clean face is metastable, as a rearranged form of a slab of 97 atoms lies about 0.3 eV lower in r²SCAN+rVV10.", "definition": "A binding energy is the energy that takes one electron out of that atom's core shell, with the other electrons relaxed and the nuclei held, as in the main line of an X-ray photoelectron spectrum (XPS). It counts from the clean face's vacuum level, with the substrate's own lines held where they are on the clean face, as spectra are aligned in practice. A measured spectrum counts from the sample's Fermi level, and so lies several eV lower, so it's the distances between the lines here, the substrate's included, that compare with one. A shift is this line less the other, so that a positive one is a higher binding energy. Its initial-state part is the change in the depth of the shell's Kohn–Sham level without a hole, and its final-state part is the rest, which is negative where the hole is better screened. Satellites, multiplets and vibrations are left out.", "method": "Plane-wave PAW DFT in VASP 6.6.1, in r²SCAN, HSE06 and PBEsol, all on that one structure, with a cutoff of 450 eV, real-space projectors, Gaussian smearing of 0.05 eV, the Γ point, and the Coulomb kernel cut off across the vacuum. The PAW files are O, Hf_sv_GW, F, H, Si_GW and Cl_GW. Each energy is the difference of two self-consistent total energies, with and without the hole (ΔSCF). The hole is spherical and has no spin, and the rest of the core is frozen. The runs have no spin. The electron leaves the slab. Our own classical correction turns the thin slab, with a hole in every cell, into a thick solid with one hole. It treats the hole as a charge in a layered dielectric (after Komsa and Pasquarello, Phys. Rev. Lett. 110, 095505, 2013), whose permittivity is the slab's own answer to a field in r²SCAN. With a hole the bands' fillings are held, with few or no empty bands, so VASP's warnings of too few bands and of their order are expected. The energy is minimised until a step gains under 3 meV, or for at most 16 steps (twice, if those still gain over 30), in PBEsol from the ground state's orbitals, and then in each other functional from the last one's. That aims at the state which grows out of the ground state, though where the hole pulls an empty level down, electrons can drift into it. Charges are Bader's, from critic2, and count the hole's own. They're only a rough guide to a shift, since a hole makes its atom's basin swell, and the border between two atoms of one element moves easily. So a species' gain of Bader electrons overstates what the hole draws from the slab, most of all where its atom is bonded to the surface. A bond here is a distance within about 0.4 Å of the sum of two covalent radii.", "scale": "The calculation gives only differences, so each functional is made to match one measured line of each element, which no shift depends on: Si 2p3/2 at 107.1 eV in SiH4 gas (our estimate from the 107.3 eV that Ozaki et al., 2016 give for Si 2p, which we take for the doublet's centre); Cl 2p3/2 at 207.39 eV in HCl gas (as given by Beach, 1985); Hf 4f7/2 at 14.2 eV from the Fermi level in hafnium (as given by the X-Ray Data Booklet), with HSE06 made to match r²SCAN on HfCl4 gas instead; O 1s at 539.9 eV in H2O gas (as given by Ozaki et al., 2016). ", "known_errors": "Our lab check was on OH, water and small molecules on oxides, half of them on TiO₂. r²SCAN missed 14 measured shifts between two lines of one element in one sample by 0.30 eV on average, or 11% of their mean size (HSE06 by 0.31 eV and PBEsol by 0.29 eV), and by 1.1 at most, and had the right sign in 14 of the 14 of 0.2 eV or more. It missed 4 distances between lines of unlike elements by 0.34 eV on average, or 0.16% (HSE06 by 0.26 eV and PBEsol by 0.53 eV), and by 0.5 at most. That met our own marks. It had no case like this one, with such a species on this sort of substrate, so these values' errors may be larger. A transition metal's own line in a compound is less sure: r²SCAN missed 6 measured shifts of Ti, Cr, Fe and Co between gases by 0.45 eV on average, or 18% (HSE06 by 0.30 eV). The scale of Hf is set in a metallic crystal, and carries over to other materials less well. On such scales r²SCAN's binding energies of gases were off from measurements by -0.1 to +0.1 eV for Sn, -1.2 to -0.3 eV for Ti, -1.1 to -0.3 eV for Cr, +0.3 to +0.4 eV for Fe and +0.2 to +0.9 eV for Co (at most 0.3%), and no other element was tested. A distance between such a line and another element's has that error too, and shifts between like compounds should be surer. On the molecules by which we chose the PAW files, r²SCAN's shifts differed on average from those of all-electron PySCF, whose whole core relaxes, by 0.18 eV for Si (7%; 6 molecules; 0.11 eV in the final-state part alone), 0.09 eV for Cl (3%; 7 molecules; 0.03 eV in the final-state part alone), 0.04 eV for Hf (2%; 3 molecules; 0.25 eV in the final-state part alone) and 0.03 eV for O (2%; 8 molecules; 0.05 eV in the final-state part alone). In tests on a few insulators and semiconductors, a line moved by 0.03 eV on average and 0.16 at most with the holes twice as far apart, at the same coverage (21 holes, in PBEsol); by 0.03 eV on average and 0.10 at most with a thicker slab (9 holes, in PBEsol); by 0.01 eV on average and 0.08 at most with a finer k-mesh (15 holes, in PBEsol); by 0.03 eV on average and 0.13 at most with a cutoff of 600 eV and exact projectors (9 holes, in r²SCAN). Between our thin slabs of one compound, the distance of the substrate's own lines from each other varies by up to about 0.4 eV (0.7 in SrTiO₃). No shift of a surface species from a free molecule was checked against measurements, and such a one also has the error of the face's vacuum level. The lines are for this coverage, and include the field of the species in the other cells. In three PBEsol tests outside metals, a quarter of the coverage moved a line by 0.14 to 0.37 eV, or 14 to 27% of the species' change to the vacuum level. A line also depends on its structure: bonds 0.02 Å shorter moved one molecule's Hf 4f by 0.22 eV.", "substrate": {"about": "Its own lines are of a hole on one atom near the clean slab's middle, which is only 7 Å under its outermost atoms, moved by their initial-state shifts to the mean of that element's atoms there.", "binding_energy_eV": {"Hf 4f7/2": {"r²SCAN": 21.88, "HSE06": 21.89, "PBEsol": 21.55}, "O 1s": {"r²SCAN": 535.63, "HSE06": 535.63, "PBEsol": 535.78}}, "standard_deviation_of_those_atoms'_levels_in_r²SCAN_eV": {"Hf": 0.26, "O": 0.31}, "electronic_permittivity_in_the_slab's_middle_in_r²SCAN": 4.3, "change_of_the_vacuum_level_from_the_clean_face's_in_r²SCAN_eV": -0.39}, "lines": [{"line": "Si 2p3/2", "atom": "Si1", "which_is": "Si in SiCl4, bonded to 4 Cl", "atoms_like_it_with_itself": 1, "bond_lengths_ang": {"Cl": [2.0, 2.01, 2.03, 2.06]}, "height_over_the_clean_face's_outermost_heavy_atom_ang": 0.1, "binding_energy_eV": {"r²SCAN": 110.06, "HSE06": 110.17, "PBEsol": 109.75}, "shifts": [{"from": "free SiCl4's Si bonded to 4 Cl", "eV": {"r²SCAN": -0.14, "HSE06": -0.11, "PBEsol": -0.23}, "initial-state_part_in_r²SCAN_eV": 0.89, "final-state_part_in_r²SCAN_eV": -1.03}], "in_r²SCAN": {"bader_charge_without_and_with_the_hole_e": [2.9, 2.34], "species'_gain_of_bader_electrons_with_the_hole": 0.09, "correction_for_the_hole's_images_already_included_eV": 2.96}}, {"line": "Cl 2p3/2", "atom": "Cl2", "which_is": "Cl in SiCl4, bonded to Si, and to Hf of the surface", "atoms_like_it_with_itself": 1, "bond_lengths_ang": {"Si": [2.06], "surface Hf": [3.03]}, "height_over_the_clean_face's_outermost_heavy_atom_ang": -1.1, "binding_energy_eV": {"r²SCAN": 206.67, "HSE06": 206.69, "PBEsol": 206.54}, "shifts": [{"from": "free SiCl4's Cl bonded to Si", "eV": {"r²SCAN": -0.05, "HSE06": -0.03, "PBEsol": -0.16}, "initial-state_part_in_r²SCAN_eV": 1.21, "final-state_part_in_r²SCAN_eV": -1.26}], "in_r²SCAN": {"bader_charge_without_and_with_the_hole_e": [-0.73, 0.0], "species'_gain_of_bader_electrons_with_the_hole": 0.09, "correction_for_the_hole's_images_already_included_eV": 2.85}}, {"line": "Cl 2p3/2", "atom": "Cl3", "which_is": "Cl in SiCl4, bonded to Si", "atoms_like_it_with_itself": 3, "bond_lengths_ang": {"Si": [2.01]}, "height_over_the_clean_face's_outermost_heavy_atom_ang": 2.0, "binding_energy_eV": {"r²SCAN": 206.65, "HSE06": 206.68, "PBEsol": 206.55}, "shifts": [{"from": "free SiCl4's Cl bonded to Si", "eV": {"r²SCAN": -0.07, "HSE06": -0.04, "PBEsol": -0.14}, "initial-state_part_in_r²SCAN_eV": 0.8, "final-state_part_in_r²SCAN_eV": -0.87}], "in_r²SCAN": {"bader_charge_without_and_with_the_hole_e": [-0.72, 0.05], "species'_gain_of_bader_electrons_with_the_hole": 0.07, "range_of_the_like_atoms'_initial-state_shifts_from_this_one_eV": [-0.1, 0.18], "correction_for_the_hole's_images_already_included_eV": 3.16}}, {"line": "Hf 4f7/2", "atom": "Hf4", "which_is": "surface Hf bonded to 5 O and F, and to Cl of the species", "atoms_like_it_with_itself": 1, "bond_lengths_ang": {"O": [1.95, 2.03, 2.11, 2.17, 2.48], "F": [2.09], "species Cl": [3.03]}, "height_over_the_clean_face's_outermost_heavy_atom_ang": -3.4, "binding_energy_eV": {"r²SCAN": 22.59, "HSE06": 22.62, "PBEsol": 22.21}, "shifts": [{"from": "the substrate's own line", "eV": {"r²SCAN": 0.71, "HSE06": 0.73, "PBEsol": 0.66}, "initial-state_part_in_r²SCAN_eV": 0.65, "final-state_part_in_r²SCAN_eV": 0.06}], "in_r²SCAN": {"bader_charge_without_and_with_the_hole_e": [2.63, 2.77], "correction_for_the_hole's_images_already_included_eV": 2.44}}], "agreement_of_the_functionals": {"shifts_whose_sign_they_agree_on": 2, "shifts_whose_sign_they_disagree_on": 0, "other_shifts_within_0.1_eV_of_zero_in_one_or_more": 2, "their_mean_span": "0.11 eV, or 44% of the shifts' mean size"}, "clean_face's_top_atoms'_binding_energies_in_r²SCAN_eV": ["Hf bonded to 5 O and F, 3.2 Å deep: 22.53", "Hf bonded to 6 O and F, 3.5 Å deep: 22.35", "Hf bonded to 5 F and O, 1.8 Å deep: 23.44", "Hf bonded to 3 O and 4 F, 2.7 Å deep: 22.87", "Hf bonded to 4 O and 2 F, 3.4 Å deep: 22.77"], "structure": {"about": "In Å, with z along the outward normal. The atoms with lines are numbered, and the rest of the species and the slab's nearest atoms follow.", "cell_ang": [[11.045, 0.0, 0.0], [-0.301, 10.819, 0.0], [0.0, 0.0, 25.0]], "atoms": ["Si1 0.00 0.00 0.00", "Cl2 -0.97 1.42 -1.14", "Cl3 -0.26 0.50 1.93", "Hf4 -1.96 -0.25 -3.48", "Cl -0.90 -1.79 -0.36", "Cl 1.94 -0.04 -0.49", "O -2.75 -0.87 -5.14", "O -0.95 1.26 -4.40", "F -3.46 -0.37 -2.02", "O 0.07 -0.81 -3.36", "O -3.33 1.42 -3.70", "O -1.58 -2.68 -3.77", "F -6.41 -0.51 -2.05", "Hf 0.99 0.55 -4.71", "Hf -2.35 2.67 -5.09", "O 2.83 0.66 -3.67", "F -6.87 2.11 -1.82", "Hf -2.06 -2.62 -5.94", "O -5.32 -0.38 -4.16", "Hf -5.11 1.09 -2.77", "O -2.90 1.30 -6.49"]}, "run_times": ["the ground state of a slab in VASP, in PBEsol and then r²SCAN and then HSE06, with its answer to a field (102 atoms): 2,232 s on 16 vCPUs (AMD EPYC).", "a core hole of a slab in VASP, in PBEsol and then r²SCAN and then HSE06, 4 runs (102 atoms): 1,316 to 1,532 s each on 16 vCPUs (AMD EPYC, Intel Xeon)."]}